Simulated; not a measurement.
{"formula": "MnAs4S7", "space_group": "C2/m", "property": "infrared spectrum", "method": {"name": "r²SCAN+rVV10, from the harmonic vibrations at Γ and the Born charges, with those charges from Berry phases, and with the electronic permittivity in PBEsol+U (U = 3.9 eV on Mn)", "program": "dft", "known_error": "In our tests of r²SCAN on 200 measured infrared and Raman lines of 41 crystals, half of the frequencies were within 1.6% and nine in ten within 7%, soft ones worst, but no intensity was compared with a measurement; none of those tests was on a magnet."}, "notes": ["By symmetry, the optical modes are 10Ag + 5Bg, seen in Raman spectra alone; and 6Au + 12Bu, seen in infrared spectra alone.", "Only a few kinds of bond are examined in naming a mode's motion, so it may also stretch others.", "The lines are at their harmonic, transverse frequencies, and a negative one is imaginary. Stability away from Γ wasn't calculated. Intensities are areas, averaged over directions and for a mole of the formula as it's written. A relative one has the largest as 100, and is null where symmetry forbids the line. Brackets give the direction of the field that is absorbed. Only the main shares of the kinetic energy are given.", "The remaining notes are on the crystal's structure and ground state.", "Without a U, the gap in r²SCAN+rVV10 of a compound with moments on an open d shell can be several times too narrow.", "r²SCAN+rVV10 can choose the wrong magnetic order, or give one to a crystal that really has none."], "caution": "Some of these results are doubtful; see the notes after them.", "structure": {"cell": {"a": 12.317, "b": 3.622, "c": 11.679, "beta": 106.3}, "sites": [["Mn", "2a", 0, 0, 0], ["As", "4i", 0.1268, 0, 0.4483], ["As", "4i", 0.337, 0, 0.1481], ["S", "2d", 0, 0.5, 0.5], ["S", "4i", 0.0285, 0, 0.7968], ["S", "4i", 0.2638, 0, 0.6305], ["S", "4i", 0.348, 0, 0.9562]], "relaxed_in": "r²SCAN+rVV10", "starting_structure": "a guess, made by putting other elements into another crystal's structure, and relaxing or resizing it with learned potentials"}, "values": {"infrared_active_lines": 18, "strongest_line_cm-1": null, "as_calculated_for_the_unstable_structure": {"strongest_line_cm-1": null, "its_intensity_km_per_mol": null, "total_intensity_km_per_mol": 16966, "highest_polar_longitudinal_frequency_cm-1": 368, "lines": [{"frequency_cm-1": -175, "symmetry": "Au (∥ b)", "relative_intensity": 100, "raman_active": false, "kinetic_energy": "S 62%, As 38%", "motion": "stretches As–S"}, {"frequency_cm-1": -99, "symmetry": "Bu (⊥ b)", "relative_intensity": 55, "raman_active": false, "kinetic_energy": "S 58%, As 42%", "motion": "stretches As–S"}, {"frequency_cm-1": 27, "symmetry": "Bu (⊥ b)", "relative_intensity": 0, "raman_active": false, "kinetic_energy": "As 52%, S 40%"}, {"frequency_cm-1": 30, "symmetry": "Au (∥ b)", "relative_intensity": 0, "raman_active": false, "kinetic_energy": "As 60%, S 34%"}, {"frequency_cm-1": 58, "symmetry": "Bg", "relative_intensity": null, "raman_active": true, "kinetic_energy": "As 93%"}, {"frequency_cm-1": 69, "symmetry": "Bu (⊥ b)", "relative_intensity": 0, "raman_active": false, "kinetic_energy": "As 55%, S 45%"}, {"frequency_cm-1": 88, "symmetry": "Bg", "relative_intensity": null, "raman_active": true, "kinetic_energy": "As 98%", "motion": "stretches As–S"}, {"frequency_cm-1": 91, "symmetry": "Bu (⊥ b)", "relative_intensity": 0, "raman_active": false, "kinetic_energy": "Mn 55%, S 31%"}, {"frequency_cm-1": 96, "symmetry": "Au (∥ b)", "relative_intensity": 10, "raman_active": false, "kinetic_energy": "As 43%, Mn 37%, S 20%"}, {"frequency_cm-1": 100, "symmetry": "Ag", "relative_intensity": null, "raman_active": true, "kinetic_energy": "As 76%, S 24%"}, {"frequency_cm-1": 112, "symmetry": "Ag", "relative_intensity": null, "raman_active": true, "kinetic_energy": "As 67%, S 33%"}, {"frequency_cm-1": 121, "symmetry": "Bu (⊥ b)", "relative_intensity": 9, "raman_active": false, "kinetic_energy": "S 82%, As 16%"}, {"frequency_cm-1": 122, "symmetry": "Ag", "relative_intensity": null, "raman_active": true, "kinetic_energy": "As 82%, S 18%"}, {"frequency_cm-1": 155, "symmetry": "Au (∥ b)", "relative_intensity": 27, "raman_active": false, "kinetic_energy": "S 60%, Mn 35%", "motion": "stretches As–S"}, {"frequency_cm-1": 186, "symmetry": "Bg", "relative_intensity": null, "raman_active": true, "kinetic_energy": "S 98%"}, {"frequency_cm-1": 188, "symmetry": "Bu (⊥ b)", "relative_intensity": 2, "raman_active": false, "kinetic_energy": "Mn 69%, S 19%"}, {"frequency_cm-1": 190, "symmetry": "Ag", "relative_intensity": null, "raman_active": true, "kinetic_energy": "S 86%"}, {"frequency_cm-1": 194, "symmetry": "Bg", "relative_intensity": null, "raman_active": true, "kinetic_energy": "S 97%", "motion": "stretches As–S"}, {"frequency_cm-1": 195, "symmetry": "Ag", "relative_intensity": null, "raman_active": true, "kinetic_energy": "As 55%, S 45%"}, {"frequency_cm-1": 218, "symmetry": "Bu (⊥ b)", "relative_intensity": 5, "raman_active": false, "kinetic_energy": "S 68%, Mn 19%"}, {"frequency_cm-1": 222, "symmetry": "Bg", "relative_intensity": null, "raman_active": true, "kinetic_energy": "S 96%"}, {"frequency_cm-1": 227, "symmetry": "Au (∥ b)", "relative_intensity": 0, "raman_active": false, "kinetic_energy": "S 97%", "motion": "stretches As–S"}, {"frequency_cm-1": 229, "symmetry": "Au (∥ b)", "relative_intensity": 0, "raman_active": false, "kinetic_energy": "S 90%"}, {"frequency_cm-1": 240, "symmetry": "Ag", "relative_intensity": null, "raman_active": true, "kinetic_energy": "S 59%, As 41%", "motion": "stretches As–S"}, {"frequency_cm-1": 266, "symmetry": "Bu (⊥ b)", "relative_intensity": 2, "raman_active": false, "kinetic_energy": "S 82%"}, {"frequency_cm-1": 267, "symmetry": "Bu (⊥ b)", "relative_intensity": 2, "raman_active": false, "kinetic_energy": "S 84%"}, {"frequency_cm-1": 280, "symmetry": "Ag", "relative_intensity": null, "raman_active": true, "kinetic_energy": "S 98%"}, {"frequency_cm-1": 296, "symmetry": "Bu (⊥ b)", "relative_intensity": 12, "raman_active": false, "kinetic_energy": "S 69%, As 23%", "motion": "stretches As–S"}, {"frequency_cm-1": 308, "symmetry": "Ag", "relative_intensity": null, "raman_active": true, "kinetic_energy": "S 78%, As 22%", "motion": "stretches As–S"}, {"frequency_cm-1": 324, "symmetry": "Ag", "relative_intensity": null, "raman_active": true, "kinetic_energy": "S 80%, As 20%", "motion": "stretches As–S"}, {"frequency_cm-1": 336, "symmetry": "Bu (⊥ b)", "relative_intensity": 2, "raman_active": false, "kinetic_energy": "S 72%, As 26%", "motion": "stretches As–S"}, {"frequency_cm-1": 345, "symmetry": "Ag", "relative_intensity": null, "raman_active": true, "kinetic_energy": "S 80%, As 20%", "motion": "stretches As–S"}, {"frequency_cm-1": 363, "symmetry": "Bu (⊥ b)", "relative_intensity": 2, "raman_active": false, "kinetic_energy": "S 72%, As 26%", "motion": "stretches As–S"}]}}, "ground_state": {"method": "r²SCAN+rVV10", "program": "dft", "energy_above_hull_meV_per_atom": 66, "magnetic_order": "antiferromagnetic"}, "notes_on_the_results": {"notes": ["HSE06 gave no electronic permittivity. The response to a field didn't converge with the k-points of our usual mesh, and no finer one was run. So PBEsol stood in for HSE06, with a U of 3.9 eV on Mn. In our tests PBEsol+U's value was 8 to 34% above HSE06's in seven magnets, and 81% in one with a narrow gap, so it doesn't compare well with another crystal's in HSE06.", "The mode at 175i cm⁻¹ would give the strongest line if its frequency were real. No line or strength counts as a value, since the structure is unstable.", "The Born charges, as means over directions and each element's atoms, are 2.53 for Mn, 5.33 for As and −3.41 for S. A line's dipole needn't follow from the mean Born charges, since their principal values run from 1.17 to 3.89 for Mn, from 1.87 to 10.13 for As and from −9.76 to −0.92 for S.", "An imaginary frequency means that in r²SCAN+rVV10 the crystal would distort along that vibration. Moving the atoms along the vibration at 175i cm⁻¹ would lower the space group to C2."]}, "run_times": {"this_property": ["r²SCAN+rVV10 finite-difference Γ-point phonons with their ground state (24 atoms, 96 k-points, spin-polarised): 29 min on 16 vCPUs (Intel Xeon).", "r²SCAN+rVV10 single point with Berry-phase polarisation, 25 runs (24 atoms, 300 k-points, spin-polarised): 73 s to 6.3 min each on 16 vCPUs, summing to 95 min.", "HSE06 single point (24 atoms, 20 k-points, spin-polarised): 76 s on 16 vCPUs (Intel Xeon).", "HSE06 DFPT permittivity and Born charges with their ground state (24 atoms, 20 k-points, spin-polarised): 94 min on 32 vCPUs (Intel Xeon).", "PBEsol+U single point, 2 runs (24 atoms, spin-polarised): 14 s (40 k-points) and 17 s (96 k-points) on 16 vCPUs (Intel Xeon).", "PBEsol+U single point with band energies, 3 runs (24 atoms, 96 k-points, spin-polarised): from 16 s (bands at 30 k-points) to 69 s (bands at 114 k-points) on 16 vCPUs, summing to 2.2 min.", "PBEsol+U DFPT permittivity and Born charges with their ground state (24 atoms, 96 k-points, spin-polarised): 31 min on 32 vCPUs (Intel Xeon).", "Together these used 101 vCPU-hours."]}}